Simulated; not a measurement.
{"formula": "InSnSb", "space_group": "P3m1", "property": "Bader charges", "method": {"name": "r²SCAN+rVV10, with Bader's analysis of the density", "program": "our DFT code", "known_error": "In our tests on over 100 crystals, our DFT code's and VASP's mean charges of an element differed by 0.01 e in the median, and by about 0.3 e at most, in perchlorates, where our DFT code's match a calculation with all the electrons."}, "notes": ["A Bader charge is not an oxidation state: in a salt it's usually smaller, and in an alloy it also counts how the atoms share the space.", "Our own script averages the atoms' charges, and gives any maximum of the density on a bond between two like atoms of a non-metal or metalloid to those atoms.", "Electrons between the atoms, as in an electride, count as an atom's unless the density has a maximum there.", "The values leave out spin–orbit coupling."], "values": {"mean_charges_e": {"In": 0.32, "Sn": 0.16, "Sb": -0.49}, "mean_basin_volumes_Å3": {"In": 25.8, "Sn": 28.0, "Sb": 32.5}}, "structure": {"cell": {"a": 4.281, "c": 5.438}, "sites": [["In", "1a", 0, 0, 0], ["Sn", "1b", "1/3", "2/3", 0.3588], ["Sb", "1c", "2/3", "1/3", 0.6628]], "relaxed_in": "r²SCAN+rVV10", "starting_structure": "a calculated one from the Alexandria database"}, "ground_state": {"method": "r²SCAN+rVV10", "program": "our DFT code", "energy_above_hull_meV_per_atom": 110, "magnetic_order": "none"}, "run_times": {"this_property": ["Our DFT code, r²SCAN+rVV10 single point with Bader charges (3 atoms, 2,916 k-points): 29 s on 4 vCPUs (AMD EPYC)."]}}